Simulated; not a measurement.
{"formula": "Bi2ZnO4", "space_group": "C2/m", "property": "electronic permittivity and Born charges", "method": {"name": "HSE06 perturbation theory, with the ions held, on the structure from r²SCAN+rVV10", "program": "dft", "known_error": "In our tests of HSE06 on 19 crystals without moments, the electronic permittivity was typically 2% from the measured one, and at worst 35% too low."}, "notes": ["Those differ slightly, which adds to the error of any difference between the runs, and can by itself fail a check.", "The indices and the reflectance, at normal incidence, hold well below the gap and above the vibrations, and the polarisability is by Clausius and Mossotti's relation. A single permittivity is a mean over directions, and the single index and the reflectance follow from the mean electronic permittivity. The principal indices are listed lowest first, and the birefringence is their spread.", "Tensors have x along a and y in the plane of a and b, and a Born tensor is that of the atom at its site's listed position, with a row for each direction of the field. An element's sites are numbered in the structure's order.", "The structure's stability wasn't tested in HSE06.", "The values leave out spin–orbit coupling.", "The remaining notes are on the crystal's structure and ground state.", "The gap of an oxide of Zn, Cd, In or tetravalent Sn in r²SCAN+rVV10 is often half the real one.", "With spin–orbit coupling a gap in r²SCAN+rVV10 is usually too narrow, so it needn't be nearer the real one than the gap without."], "caution": "Some of these results are doubtful; see the notes after them.", "structure": {"cell": {"a": 10.201, "b": 3.371, "c": 13.038, "beta": 112.34}, "sites": [["Bi", "4i", 0.2123, 0, 0.3657], ["Bi", "4i", 0.3422, 0, 0.1346], ["Zn", "2a", 0, 0, 0], ["Zn", "2c", 0, 0, 0.5], ["O", "4i", 0.0098, 0, 0.8529], ["O", "4i", 0.1547, 0, 0.6522], ["O", "4i", 0.3411, 0, 0.9696], ["O", "4i", 0.3744, 0, 0.53]], "relaxed_in": "r²SCAN+rVV10", "starting_structure": "a guess, made by putting other elements into a structure that a learned potential had relaxed, and scaling its cell"}, "values": {"electronic_permittivity": 5.14, "refractive_index": 2.27, "principal_refractive_indices": [2.153, 2.198, 2.439], "birefringence": 0.286, "reflectance_below_the_gap": 0.15, "electronic_polarisability_Å3_per_formula_unit": 14.3, "electronic_permittivity_tensor": [[4.7, 0, -0.09], [0, 5.95, 0], [-0.09, 0, 4.77]], "born_charges_e": [{"site": "Bi1", "mean": 3.99, "tensor": [[3.1, 0, -0.16], [0, 5.08, 0], [-0.32, 0, 3.8]]}, {"site": "Bi2", "mean": 3.95, "tensor": [[2.96, 0, 0.1], [0, 5.39, 0], [0.34, 0, 3.51]]}, {"site": "Zn1", "mean": 2.39, "tensor": [[3.09, 0, -0.64], [0, 2.47, 0], [-0.3, 0, 1.6]]}, {"site": "Zn2", "mean": 2.42, "tensor": [[3.13, 0, 0.6], [0, 2.52, 0], [0.3, 0, 1.6]]}, {"site": "O1", "mean": -2.52, "tensor": [[-2.37, 0, -0.09], [0, -3.29, 0], [-0.5, 0, -1.91]]}, {"site": "O2", "mean": -2.56, "tensor": [[-2.26, 0, 0.12], [0, -3.62, 0], [0.56, 0, -1.79]]}, {"site": "O3", "mean": -2.61, "tensor": [[-2.23, 0, -0.21], [0, -3.01, 0], [-0.18, 0, -2.58]]}, {"site": "O4", "mean": -2.66, "tensor": [[-2.31, 0, 0.25], [0, -3.04, 0], [0.1, 0, -2.63]]}]}, "ground_state": {"method": "r²SCAN+rVV10", "program": "dft", "energy_above_hull_meV_per_atom": 84, "magnetic_order": "none"}, "notes_on_the_results": {"notes": ["The field's k-mesh was a little too coarse. So HSE06's response is corrected by two thirds of the change that r²SCAN shows from that mesh to a converged one, since HSE06's electronic permittivity changed by about that share in our tests. Uncorrected, the mean electronic permittivity is 5.11.", "Light that passes straight through the layers has indices of 2.167 and 2.439, which differ by 0.272.", "The remaining notes are on the crystal's structure and ground state.", "The crystal's relaxation moved far from the starting structure.", "Another structure of this formula, one built by analogy with a form of ZnSb₂O₄, in space group P4_2/mbc, lies 30 meV per atom below the crystal."]}, "run_times": {"this_property": ["HSE06 single point (14 atoms, 36 k-points): 21 s on 16 vCPUs (AMD EPYC).", "HSE06 DFPT permittivity and Born charges with their ground state (14 atoms, 36 k-points): 14 min on 16 vCPUs (AMD EPYC).", "r²SCAN DFPT permittivity and Born charges with their ground state (14 atoms, 36 k-points): 56 s on 16 vCPUs (AMD EPYC).", "r²SCAN DFPT permittivity and Born charges with their ground state (14 atoms, 80 k-points, further k-points of its own for the field's response): 23 s on 16 vCPUs (AMD EPYC).", "Together these used 4.1 vCPU-hours."]}}